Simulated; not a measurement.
{"formula": "TlAgPbF6", "space_group": "P4_2nm", "property": "band gap", "method": {"name": "HSE06, without phonons or spin–orbit coupling, but for the values that name the coupling", "program": "dft", "known_error": "In our tests on 80 compounds of Cu or Ag, HSE06 missed the measured gap by 0.35 eV on average, and was usually too narrow."}, "notes": ["HSE06's band edges were sought on its k-mesh, at points where the ground state's bands lie at or near their edges, and where its own levels pointed to a narrower gap. So a place that symmetry doesn't fix is usually taken from those bands, and is only rough.", "The change that spin–orbit coupling makes to the gap is from HSE06 made self-consistent with it.", "In our tests on five halides of Tl or Pb, HSE06's gap with the coupling was 0.4 to 1.0 eV narrower than the measured one.", "Coordinates of k are in the reciprocal axes of the conventional cell."], "values": {"band_gap_eV": 3.43, "gap_type": "indirect", "valence_top_at": "near k = (0.25, 0.25, 0.5)", "conduction_bottom_at": "Γ", "least_direct_gap_eV": 3.49, "least_direct_gap_at": "near k = (0.22, 0.22, 0.48)", "band_gap_with_spin_orbit_eV": 3.33, "gap_type_with_spin_orbit": "direct, or nearly so", "least_direct_gap_with_spin_orbit_eV": 3.33}, "structure": {"cell": {"a": 5.361, "c": 11.172}, "sites": [["Tl", "2a", 0, 0, 0], ["Ag", "2a", 0, 0, 0.3347], ["Pb", "2a", 0, 0, 0.6664], ["F", "4c", 0.1842, 0.1842, 0.1503], ["F", "4c", 0.1878, 0.1878, 0.8518], ["F", "4c", 0.2113, 0.2113, 0.505]], "relaxed_in": "r²SCAN", "starting_structure": "a calculated one from the Alexandria database"}, "ground_state": {"method": "r²SCAN", "program": "dft", "energy_above_hull_meV_per_atom": 57, "band_gap_eV": 2.11, "band_gap_with_spin_orbit_eV": 2.02, "magnetic_order": "none"}, "run_times": {"this_property": ["HSE06 single point with band energies, 2 runs (18 atoms): 43 s (18 k-points, bands at 2 k-points) and 93 s (36 k-points, bands at 6 k-points) on 16 vCPUs (Intel Xeon).", "HSE06+SOC single point with band energies (18 atoms, 18 k-points, bands at 2 k-points): 2.0 min on 32 vCPUs (Intel Xeon).", "Together these used 1.7 vCPU-hours."]}}